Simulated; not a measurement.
{"formula": "HoNiAl", "space_group": "P-62m", "property": "phonon-limited electrical resistivity", "method": {"name": "Harmonic phonons and their coupling to the electrons by linear response in r²SCAN, without spin–orbit coupling, and then the Boltzmann equation, whose result our own script scales to the converged plasma energy", "program": "our DFT code", "known_error": "In our tests it gave 0.35 to 1.6 times the measured resistivities of 37 compounds, and typically 0.85 times, but no crystal in those tests has 4f moments."}, "notes": ["The mesh of phonons stands for a supercell 11 Å wide. The electrons' smearing of 0.4 eV, with which the phonons were calculated, can hide a weak charge-density wave. For the sums over the Fermi surface, the phonons and their coupling were interpolated onto a much denser mesh.", "The resistivity that is given without an axis is the inverse of the conductivity's mean over directions, the mean free path is a mean too, and the plasma energy a root mean square.", "Spin fluctuations are left out, and if they are strong here they would add to the resistivity. The 4f moments of Ho, which would scatter the carriers too, are left out.", "In our tests on 20 superconductors, λ in r²SCAN was typically 1.5 times the value inferred from experiment.", "The remaining notes are on the crystal's structure and ground state.", "A real form can lie above another if it is made at high pressure or temperature. DFT can also misrank two forms, as r²SCAN puts rutile above anatase, and hcp Co above bcc.", "Ho is calculated as trivalent, with its 4f electrons held in the core, so their moment and levels are left out. Its PAW file is pslibrary's, regenerated with an added f projector that was set by agreement with VASP."], "caution": "Some of these results are doubtful; see the notes after them.", "structure": {"cell": {"a": 6.956, "c": 3.787}, "sites": [["Ho", "3f", 0.4181, 0, 0], ["Ni", "1a", 0, 0, 0], ["Ni", "2d", "1/3", "2/3", 0.5], ["Al", "3g", 0.7645, 0, 0.5]], "relaxed_in": "r²SCAN", "starting_structure": "a calculated one from the Materials Project"}, "values": {"resistivity_300K_microohm_cm": 40, "resistivity_by_axis_300K_microohm_cm": {"a": 61, "c": 24}, "resistivity_rise_300K_percent_per_K": 0.36, "resistivity_77K_microohm_cm": 7.0, "resistivity_of_8nm_wire_along_best_of_three_axes_300K_microohm_cm": 28, "current_weighted_mean_free_path_300K_nm": 3.4, "drude_lifetime_300K_fs": 7.1, "electronic_thermal_conductivity_by_wiedemann_franz_300K_W_per_m_K": 18, "plasma_energy_eV": 4.1, "plasma_energy_by_axis_eV": {"a": 3.4, "c": 5.3}, "root_mean_square_fermi_speed_1e6_m_per_s": 0.38, "states_of_both_spins_at_fermi_level_per_eV_per_atom": 0.79, "electron_phonon_coupling_lambda": 0.57, "transport_electron_phonon_coupling": 0.61, "phonon_energy_below_which_half_of_the_transport_coupling_lies_meV": 12, "phonon_energy_below_which_half_of_the_resistivity_at_77K_lies_meV": 11}, "ground_state": {"method": "r²SCAN", "program": "our DFT code", "energy_above_hull_meV_per_atom": 7, "magnetic_order_without_4f_moments": "none"}, "notes_on_the_results": {"notes": ["In μΩ cm, the resistivity is 1207 times the transport coupling, λ_tr, over the square of the plasma energy in eV, times 0.96 for how fully 300 K excites the phonons, and times 0.97 for the rest: the current favours the states that scatter least, and the bands change within kT of the Fermi level. The rise with temperature and the value at 77 K are by Ziman's formula, which at 77 K lay 10 to 80% above the full Boltzmann equation in our tests.", "The wire is a square one along c, the best of three directions at right angles, whose walls scatter every electron diffusely. Wires in other directions may differ: in our two tests on cubic metals, they gave up to 7% more in NiAl, and about twice as much in ReO₃.", "The mean free path isn't scaled to the converged plasma energy, and its convergence with the mesh for the Fermi surface wasn't checked. With an eighth of the points on the mesh for the Fermi surface, the resistivity comes out within 1%, and the wire's differs by 1%. The full mesh's density of states is within 3% of the converged one. The phonons' own mesh wasn't refined. At q = (0, 0, 0.5) and q = (0.5, 0, 0.5) in the reciprocal axes of the cell that is given, where a distortion would double the primitive cell, the phonons are merely interpolated, so an instability there could be missed.", "The remaining notes are on the crystal's structure and ground state.", "The crystal lies 7 meV per atom above another structure of this formula, one built by analogy with a form of HoNiGa, in space group Pnma."]}, "run_times": {"this_property": ["Our DFT code, r²SCAN single point, 2 runs (9 atoms): 13 s (96 k-points) and 43 s (637 k-points) on 4 vCPUs (Intel Xeon).", "Our DFT code, r²SCAN relaxation (9 atoms, 270 k-points, 8 steps): 77 s on 4 vCPUs (Intel Xeon).", "Our DFT code, r²SCAN relaxation (9 atoms, 637 k-points, 6 steps): 11 s on 16 vCPUs (AMD EPYC).", "Our DFT code, r²SCAN DFPT electron–phonon coupling with its ground state, Boltzmann resistivity and Eliashberg equations (9 atoms, 324 k-points, 12-point q-mesh, 6,144-point fine k- and q-mesh): 12 min on 60 vCPUs (Intel Xeon).", "Together these used 12 vCPU-hours."]}}